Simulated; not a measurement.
{"formula": "Mg2Ga9Sn", "space_group": "P4/mmm", "property": "optical response and colour of a metal", "method": {"name": "r²SCAN", "program": "dft", "known_error": "In our tests on 21 metals, its reflectance near 633 nm missed the measured one by 4 percentage points in the median, but by 19 to 28 in copper, TiN and AuAl₂, and in an earlier test by 38 in VN."}, "notes": ["The spectrum is that of independent particles, without local fields or spin–orbit coupling. The free electrons' damping isn't calculated, but taken as 0.1 eV. The transitions between bands are smeared by 0.1 eV, and their lifetimes, which would smooth peaks and dips, are left out.", "A reflectance is a flat surface's at normal incidence, and the colour is that of its mirror reflection in daylight. They and ε are means over polarisations. The film is free-standing and has that mean ε, and the sunlight is AM1.5G. The sphere is far smaller than the wavelength, and a value for a range is a mean over photon energy.", "The lowest plasmon is taken as the first energy at which ε₁ rises through zero with an ε₂ under 2, or under 5 if that zero is sharp. The strongest peak of energy loss can lie far higher. Over 8 eV ε₁ often grazes zero, so the plasmon can be many eV wide, and another zero could have counted. Its energy hasn't been tested against measurement.", "The remaining notes are on the crystal's structure and ground state.", "r²SCAN puts grey tin, the reference for Sn, about 0.1 eV per atom too far below white tin, the metal (against the real difference in Mehl et al., arXiv:2010.07168). So a metal's formation energy can be about 0.1 eV too high for each Sn atom, as our fit to measured intermetallics also finds, with a wide scatter. That changes its energy above the hull only where elemental Sn is a competing phase."], "values": {"unscreened_plasma_energy_of_free_electrons_eV": 8.39, "least_unscreened_plasma_energy_over_polarisations_eV": 7.88, "polarisation_of_plasmon_and_onset": "none, as they are those of the mean ε", "lowest_plasmon_eV": 13.59, "interband_onset_eV": null, "reflectance_percent": {"450 nm": 90, "550 nm": 90, "633 nm": 90, "650 nm": 90}, "permittivity_at_633_nm": {"ε1": -52, "ε2": 21}, "interband_ε2": {"0.5 eV": 234, "0.75 eV": 166, "1 eV": 115, "1.25 eV": 72, "1.5 eV": 42, "2 eV": 20, "3 eV": 6.3, "5 eV": 1.5}, "plasmonic_quality_−ε1/ε2_at_633_nm": 2.4, "colour_CIELAB": {"L*": 96, "a*": 0, "b*": 0, "C*": 0}, "sunlight_absorbed_by_an_opaque_piece_percent": 10, "daylight_through_a_10_nm_film_percent": 9, "width_of_hyperbolic_range_eV": 0.0, "absorption_of_a_small_sphere_in_water_um2_per_um3": {"400 to 700 nm": 2.9, "700 to 1350 nm": 0.75}, "mean_interband_ε2_from_800_to_2500_nm": 119}, "structure": {"cell": {"a": 4.183, "c": 12.85}, "sites": [["Mg", "2g", 0, 0, 0.3422], ["Ga", "1c", 0.5, 0.5, 0], ["Ga", "2e", 0, 0.5, 0.5], ["Ga", "2h", 0.5, 0.5, 0.3397], ["Ga", "4i", 0, 0.5, 0.1801], ["Sn", "1a", 0, 0, 0]], "relaxed_in": "r²SCAN", "starting_structure": "a calculated one from the Alexandria database"}, "ground_state": {"method": "r²SCAN", "program": "dft", "energy_above_hull_meV_per_atom": 126, "magnetic_order": "none"}, "notes_on_the_results": {"notes": ["The free electrons' plasma energy is 8.39 eV (8.6 across c and 7.9 along c). With the transitions between bands, the lowest plasmon lies at 13.59 eV, where the mean ε₁ rises through zero and ε₂, with the free electrons' part, is 0.06.", "The mean ε₂ of the transitions between bands is already over 1 at 0.3 eV, the lowest energy that is looked at, so no onset is given. A clear window, in which it stays under 1 just above the plasmon, is looked for only where the plasmon lies under 5 eV.", "At 633 nm, depending on the polarisation, it reflects 89% across c and 92% along c, a contrast of 2 points by the unrounded values.", "The absorption of a small sphere of it in water has no strong, clear peak between 0.5 and 5 eV, but rises to 35 μm² per μm³ by 5 eV. The sphere's plasmon needs ε₁ near −3.5 and a small ε₂."]}, "run_times": {"this_property": ["r²SCAN single point with independent-particle optics (12 atoms, 256 k-points, 128-point k-mesh for the optics, 146 bands, k·p interpolation between the k-points): 2.2 min on 4 vCPUs (AMD EPYC)."]}}